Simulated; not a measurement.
{"property": "binding energies and charge levels of a defect pair", "host": "silicon", "formula": "Si", "space_group": "Fd-3m", "defect": "Ge on a site of Si next to Sn on a site of Si", "symbol": "Ge_Si–Sn_Si", "method": "The defects' values and the gaps are calculated by DFT, and not measured. The main ones are the hybrid HSE06's, with r²SCAN's beside them where those were obtained. The program is the DFT code, a plane-wave PAW code, at 420 eV, with one mean-value k-point in each supercell. In every functional the cell is held at r²SCAN's lattice, and the host's sites and the distances between them are r²SCAN's. At each charge r²SCAN relaxed many starts in the small cell (sites, bonds made or broken, spins and random moves), and the best of those in the main cell. HSE06 then relaxed the best few at the charges that might be stable, with further starts where a carrier might settle on one atom. In the main cell the lowest states' energies add r²SCAN's change from that k-point to a 2×2×2 mesh. Charged cells have Kumagai and Oba's correction (Phys. Rev. B 89, 195205), by our own code, with the static permittivity. Band edges are the perfect crystal's in the same functional, a hybrid's from a coarse mesh plus r²SCAN's change to a fine one, and they aren't shifted to the measured gap. As a check of the size, r²SCAN's lowest structures were relaxed again in the large cell. There is no spin–orbit coupling, dispersion term or vibrational energy. Each run's spin is collinear and fixed. Open shells with no net spin were tried only on dangling bonds in a covalent crystal, or where some moments had turned over by themselves. Holes on separate anions were mostly tried only with parallel spins, so their net spin is undecided.", "known_error": "Against 60 measured levels of pairs, most of them in Si and none a deep one in an oxide, this method's HSE06 missed by 0.09 eV on average and by at most 0.42, so close levels or spins may be in the wrong order, and 14 of the 60 came out metastable or at or beyond a band's edge. Against 18 measured binding energies HSE06 missed by 0.21 eV on average and by at most 0.74, nearly always binding too strongly. Other functionals' values weren't checked against measurements. Levels in wide-gap oxides and nitrides are probably less sure, since they move with the share of exact exchange. The large cell moved about 95% of r²SCAN's levels and bindings by 0.09 eV or less, though it tends to move a layered host's further. Searching 61 defects again, with three times the random moves, found a lower state in HSE06 for 5 of them, by 0.2 to 0.5 eV, and at 7 of 183 stable charges.", "definitions": "The two parts are nearest neighbours of their kinds of site, and an interstitial lies beside its partner or on an atom beside it. A binding energy is the separate parts' energy less the pair's, so it's positive where they attract. At a fixed charge the parts share it in the cheapest way that their counted states allow, which may leave a hole (h⁺) or an electron (e⁻) to the crystal. At a given Fermi level each has its own stable charge, and electrons come and go at that level. A neutral defect is the lowest of its neutral state and its charged ones with their carriers given to the crystal, at the band's edge or self-trapped. Each charge has the lowest sites, shape and spin that were found for it, so a level may join states on unlike sites. Levels are thermodynamic. Stable charges, structures and unlabelled values are HSE06's. A level at or just beyond an edge is of a localised state, and may lie inside the real gap, above all where HSE06's is too narrow. Another functional's values are for the same charges, from its own valence band, and may lie outside its own gap. They're left out where no such state was obtained in it, or its lowest isn't counted. A state isn't counted if a carrier has over 30% of its weight spread on the far half of the atoms, so shallow, hydrogen-like levels are missing, and such a donor or acceptor shows as charged across the gap. Nor is one in which the host breaks down at an extreme charge, by joining its anions with more holes than the parts bring or by further atoms leaving their sites, though most that have a milder charge's shape do count, as do most pairs with v_O at +2. Such states weren't searched in full. A state's energy is its cell's less the perfect cell's, with its electrons exchanged at the valence band's top and no reservoir for its atoms. Its nearest atoms are in Å from its middle. An atom's moment is the spin in its share of the cell, which can be a neighbour's dangling bond's. A small v is a vacancy.", "notes_with_values_in_HSE06_unless_they_name_another_method": [], "band_gap_eV": {"HSE06": 1.14, "r2SCAN": 0.77}, "binding_energies": {"at_fixed_charge": [{"reaction": "Ge_Si(0) + Sn_Si(0) → Ge_Si–Sn_Si(0)", "binding_eV": {"HSE06": 0.01, "r2SCAN": 0.01, "r2SCAN_in_the_large_cell": 0.01}}], "by_fermi_level_in_HSE06": [{"fermi_level": "the valence band's top", "reaction": "Ge_Si(0) + Sn_Si(0) → Ge_Si–Sn_Si(0)", "binding_eV": {"HSE06": 0.01}}, {"fermi_level": "mid-gap", "reaction": "Ge_Si(0) + Sn_Si(0) → Ge_Si–Sn_Si(0)", "binding_eV": {"HSE06": 0.01}}, {"fermi_level": "the conduction band's bottom", "reaction": "Ge_Si(0) + Sn_Si(0) → Ge_Si–Sn_Si(0)", "binding_eV": {"HSE06": 0.01}}], "between_neutral_defects_in_HSE06": {"binding_eV": {"HSE06": 0.01}, "with_their_carriers_in_the_crystal": []}, "further_apart_in_r2SCAN": {"charge": 0, "about": "Some pairings beyond nearest neighbours, on the nearest pair's kinds of site, each relaxed once at its spin, with no search. A negative energy means that it's bound more strongly.", "pairings": [{"sites_apart_Å": 3.85, "energy_above_the_nearest_pair_eV": {"r2SCAN": 0.03}}, {"sites_apart_Å": 4.52, "energy_above_the_nearest_pair_eV": {"r2SCAN": 0.01}}, {"sites_apart_Å": 5.45, "energy_above_the_nearest_pair_eV": {"r2SCAN": 0.01}}]}}, "stable_charges_in_HSE06": [0], "charge_transition_levels": [], "parts_alone": {"Ge_Si": {"stable_charges_in_HSE06": [0], "charge_transition_levels": []}, "Sn_Si": {"stable_charges_in_HSE06": [0], "charge_transition_levels": []}}, "states": [{"method": "HSE06, with r²SCAN's change to the finer mesh in its energy", "charge": 0, "stable_for_fermi_levels_eV": [0.0, 1.14], "net_spin_μB": 0, "structure": "One Ge lies on a 4-fold site of Si, with 3 Si at 2.38 Å and 1 Sn at 2.56 Å. One Sn lies on a 4-fold site of Si, with 3 Si at 2.53 Å and 1 Ge at 2.56 Å. Those two atoms are 2.56 Å apart.", "energy_eV": {"HSE06": -9050.994}, "of_which_Kumagai_Oba_correction_eV": 0, "nearest_atoms": ["Ge -0.74 0.74 0.74", "Sn 0.74 -0.74 -0.74", "Si -2.05 2.05 -0.74", "Si 0.74 2.05 2.05", "Si -2.05 -0.74 2.06", "Si 2.19 -2.19 0.74", "Si -0.74 -2.19 -2.19", "Si 2.19 0.75 -2.19"]}], "search": {"charges_tried": [-2, -1, 0, 1, 2], "r2SCAN_relaxations_in_the_small_cell": 130, "r2SCAN_relaxations_in_the_main_cell": 5, "HSE06_relaxations": 1}, "host_crystal": {"lattice": "relaxed in r²SCAN", "primitive_cell_Å": ["0.0000 2.7221 -2.7221", "-2.7221 -2.7221 0.0000", "0.0000 2.7221 2.7221"], "atoms_Å": ["Si -2.0415 0.6805 -2.0416", "Si -0.6805 2.0416 2.0416"], "static_permittivity_in_r2SCAN_xx_yy_zz": [11.7, 11.7, 11.7], "supercells": {"small": {"atoms": 64, "nearest_image_Å": 10.9}, "main": {"atoms": 216, "nearest_image_Å": 16.3, "matrix": [[-3, -6, -3], [-3, 0, 3], [-3, 0, -3]], "k_point": [0.23, -0.23, -0.25]}, "large": {"atoms": 512, "nearest_image_Å": 21.8}}}, "run_times": ["search of many r²SCAN relaxations, four at a time, in the small cell, 7 runs (64 atoms): 238 to 828 s each on 16 vCPUs (AMD EPYC, Intel Xeon).", "r²SCAN relaxation, in the main cell, 9 runs: 70 to 208 s each on 8 vCPUs (AMD EPYC).", "HSE06 band edges, in the primitive cell (2 atoms): 7 s on 32 vCPUs (AMD EPYC).", "r²SCAN band edges, in the primitive cell, 2 runs (2 atoms): 6 to 14 s each on 32 vCPUs (AMD EPYC).", "HSE06 relaxation, in the main cell, 2 runs: 7 to 8 s each on one H100.", "r²SCAN single point, in the main cell on 2×2×2 k-points, 6 runs: 87 to 129 s each on 16 vCPUs (AMD EPYC).", "r²SCAN single point, in the main cell: 59 s on 8 vCPUs (AMD EPYC).", "r²SCAN relaxation, in the large cell: 113 s on 32 vCPUs (AMD EPYC).", "r²SCAN relaxation, in the large cell: 9 s on one H100."]}